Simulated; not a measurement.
{"formula": "Nb12Zn3Al", "space_group": "Pmmm", "property": "relaxed structure and formation energy", "method": {"name": "r²SCAN", "program": "dft", "known_error": "On alloys and other crystals with few anions or none in our tests, it missed measured formation enthalpies by 0.05 eV per atom and volumes by 1.5% on average. Its competing phases and elements may have used any of our builds. Put on one zero, their energies agreed within 0.13 meV per atom in nine of ten, but about one magnetic run in fifty ended in another state."}, "notes": ["A learned potential took the relaxation's first steps, and DFT finished it. No distortion of lower symmetry was looked for, except any that an order of spins or orbitals brings, so the crystal may be unstable against one.", "The hull is built from a list of measured and predicted phases of these elements, in the same method. Most of those were relaxed by a learned potential and then loosely by DFT, which in a few left the potential's cell as it was.", "In our tests the cohesive energies of 22 transition metals missed by 0.4 eV per atom on average, and a compound carries its elements' errors in proportion.", "The states at the Fermi level are averaged over about 0.1 eV.", "A label such as Nb1 counts that element's sites, in the structure's order.", "The formation energy is relative to bcc Nb, hcp Zn and fcc Al.", "Our list of phases has no other structure of this formula, so none was compared."], "values": {"formation_energy_eV_per_atom": -0.073, "energy_above_hull_meV_per_atom": 64, "cohesive_energy_eV_per_atom": 5.4, "band_gap_eV": 0.0, "states_at_fermi_level_per_eV_per_atom": 1.01, "unenhanced_sommerfeld_coefficient_mJ_per_K2_per_mol_of_atoms": 2.39, "density_g_per_cm3": 8.1, "volume_Å3_per_atom": 17.15, "magnetic_order": "none", "dimensions_of_bonding": 3, "is_polar": false, "nearest_neighbours_Å": {"Nb–Nb": 2.55, "Nb–Zn": 2.87, "Nb–Al": 2.88}, "neighbours": {"Nb1 and Nb3": "10 Nb (2 at 2.55 to 2.59 and 8 at 3.15 to 3.17 Å) and 4 Zn at 2.88 to 2.89 Å", "Nb2 and Nb4": "10 Nb (2 at 2.57 to 2.61 and 8 at 3.15 to 3.17 Å), 2 Zn at 2.87 to 2.88 Å and 2 Al at 2.88 to 2.89 Å", "Nb5": "10 Nb (2 at 2.58 to 2.59 and 8 at 3.15 to 3.17 Å), 3 Zn at 2.88 Å and 1 Al at 2.88 Å", "Zn1 and Zn2": "12 Nb at 2.87 to 2.89 Å [icosahedron]", "Al": "12 Nb (8 at 2.88 and 4 at 2.89 Å) [icosahedron]"}, "lowest_mixture_of_other_formulas": [{"formula": "Nb", "share_of_atoms": 0.464}, {"formula": "Nb6Zn7", "space_group": "R-3m", "share_of_atoms": 0.348, "formation_energy_eV_per_atom": -0.204, "structure_is_from": "the Materials Project"}, {"formula": "Nb2Al", "space_group": "P4_2/mnm", "share_of_atoms": 0.188, "formation_energy_eV_per_atom": -0.349, "structure_is_from": "the Materials Project"}], "energy_above_that_mixture_meV_per_atom": 64}, "structure": {"cell": {"a": 5.162, "b": 5.158, "c": 10.306}, "sites": [["Nb", "2m", 0, 0.2506, 0], ["Nb", "2n", 0, 0.251, 0.5], ["Nb", "2s", 0.5, 0, 0.1235], ["Nb", "2s", 0.5, 0, 0.3733], ["Nb", "4x", 0.2495, 0.5, 0.2499], ["Zn", "1f", 0.5, 0.5, 0], ["Zn", "2q", 0, 0, 0.2507], ["Al", "1h", 0.5, 0.5, 0.5]], "relaxed_in": "r²SCAN", "before_relaxation": {"source": "a calculated one from the Alexandria database", "space_group": "Pmmm", "cell": {"a": 5.202, "b": 5.204, "c": 10.35}, "sites": [["Nb", "2m", 0, 0.251, 0], ["Nb", "2n", 0, 0.252, 0.5], ["Nb", "2s", 0.5, 0, 0.1237], ["Nb", "2s", 0.5, 0, 0.374], ["Nb", "4x", 0.2488, 0.5, 0.2502], ["Zn", "1f", 0.5, 0.5, 0], ["Zn", "2q", 0, 0, 0.2506], ["Al", "1h", 0.5, 0.5, 0.5]]}}, "notes_on_the_results": {"notes": ["No lower state came from starting with parallel or opposed spins."]}, "run_times": {"relaxation_and_ground_state": ["The learned potential PET-MAD, first guess at the structure, which DFT may not use (16 atoms): 14 s on 4 vCPUs (AMD EPYC).", "r²SCAN single point, 2 runs (16 atoms): 18 s (144 k-points, light settings) and 25 s (48 k-points, spin-polarised) on 4 vCPUs (AMD EPYC).", "r²SCAN single point, 13 runs (16 atoms): from 10 s to 21 s (both of those: 144 k-points, spin-polarised, light settings) on 16 vCPUs (AMD EPYC), summing to 2.6 min.", "r²SCAN relaxation (16 atoms, 144 k-points, 5 steps): 21 s on 16 vCPUs (AMD EPYC).", "r²SCAN single point with band energies (16 atoms, 180 k-points, bands at 170 k-points): 14 s on 16 vCPUs (AMD EPYC).", "Together these used 55 vCPU-minutes."]}}